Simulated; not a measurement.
{"formula": "Ca6Bi2P", "space_group": "P2_1/c", "property": "electric field gradients and quadrupole couplings", "method": {"name": "r²SCAN+rVV10", "program": "dft", "known_error": "In our tests on 74 crystals, none a known magnet or with a U, 83 quadrupole couplings lay typically 10% from the measured ones, but small ones can be far off, and in four salts with nearly degenerate d orbitals Fe's Mössbauer splittings were mostly 1.6 to 3 times too large."}, "notes": ["The gradients are for atoms at rest. Vzz is the tensor's principal value of largest size. A coupling is the size of eQVzz/h, for the isotope's tabulated quadrupole moment Q (Stone, IAEA, INDC(NDS)-0833, 2021, and for Bi arXiv:2503.19488). A site's number counts its element's sites in the structure's order. The gradients are calculated with harder PAW data than usual, which can change the gradients at elements other than Bi by about a tenth.", "Spin–orbit coupling is left out, which can move the gradients at and beside Bi. In our tests it moved some heavy elements' by next to nothing, and Bi's in Bi₂Se₃ by over half.", "The gradients are those of the magnetic state, whose order, uneven filling of the orbitals or slight distortion can give a site a gradient or an asymmetry that the structure's symmetry forbids. Where it makes a site's atoms differ, the largest is given. An NQR line leaves out the hyperfine field of that order, which would split it."], "caution": "Some of these results are doubtful; see the notes after them.", "structure": {"cell": {"a": 7.128, "b": 8.184, "c": 12.442, "beta": 124.35}, "sites": [["Ca", "4e", 0.1603, 0.0286, 0.2596], ["Ca", "4e", 0.2235, 0.6977, 0.0454], ["Ca", "4e", 0.378, 0.1796, 0.0555], ["Bi", "4e", 0.2829, 0.0938, 0.7446], ["P", "2a", 0, 0, 0]], "relaxed_in": "r²SCAN+rVV10", "starting_structure": "a calculated one from the Alexandria database"}, "values": {"sites": {"Ca1": {"Vzz_1e21_V_per_m2": -3.23, "asymmetry": 0.83, "isotope": "43Ca", "quadrupole_coupling_size_MHz": 3.18, "highest_NQR_line_MHz": 0.631}, "Ca2": {"Vzz_1e21_V_per_m2": -2.49, "asymmetry": 0.25, "isotope": "43Ca", "quadrupole_coupling_size_MHz": 2.46, "highest_NQR_line_MHz": 0.523}, "Ca3": {"Vzz_1e21_V_per_m2": -3.27, "asymmetry": 0.12, "isotope": "43Ca", "quadrupole_coupling_size_MHz": 3.23, "highest_NQR_line_MHz": 0.691}, "Bi": {"Vzz_1e21_V_per_m2": -18.0, "asymmetry": 0.33, "Vzz_axis": "towards a neighbouring Ca", "isotope": "209Bi", "quadrupole_coupling_size_MHz": 184, "highest_NQR_line_MHz": 30.3}, "P": {"Vzz_1e21_V_per_m2": -1.86, "asymmetry": 0.85}}}, "ground_state": {"method": "r²SCAN+rVV10", "program": "dft", "energy_above_hull_meV_per_atom": 93, "magnetic_order": "ferromagnetic", "kind_of_order_is_decided_in_this_method": false}, "notes_on_the_results": {"notes": ["By Löwdin's projections, Bi's p orbital along the axis of Vzz holds 1.44 electrons, and the two across it 1.41 each on average. These counts move charge from anions to cations, so they compare only between sites with like neighbours, and to about 0.03 electron. In our tests an imbalance of under 0.2 electron followed the gradient poorly.", "At Ca1, Ca2, Ca3 and P, a coarser mesh of k-points may change the gradient by up to a quarter, or by 0.04 × 10²¹ V/m² where it is small.", "Where the asymmetry is near 1, Vzz's sign and axis say little.", "The remaining notes are on the crystal's structure and ground state.", "The magnetic order is undecided, since a rougher run with opposed spins, which are slight within the atomic spheres, ended near or below parallel spins and wasn't followed up. DFT often gives a metal weak moments that the real one lacks, so this one's may not be real.", "The ground state's bands, in r²SCAN+rVV10, touch or overlap only slightly, and that functional can close a real gap."]}, "run_times": {"this_property": ["r²SCAN+rVV10 single point with electric field gradients, 2 runs (18 atoms, spin-polarised, 800 eV cutoff): 4.8 min (144 k-points) and 10 min (336 k-points) on 16 vCPUs.", "r²SCAN+rVV10 single point (18 atoms, 144 k-points, spin-polarised): 3.6 min on 16 vCPUs (Intel Xeon).", "Together these used 5.0 vCPU-hours."]}}